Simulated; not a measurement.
{"formula": "Ba2Sr2Y2Cu6O13", "space_group": "Fmm2", "property": "refractive index and optical absorption", "method": {"name": "r²SCAN by independent particles, moved to HSE06's gap, without excitons, local fields, phonons or spin–orbit coupling", "program": "dft", "known_error": "We have no test on magnets, and in our tests on 54 other crystals with direct gaps over 1.2 eV, it missed the refractive index measured below the gap by 3% on average."}, "notes": ["The onsets share the error of HSE06's gap. In our tests on nine magnetic oxides of copper, HSE06's gap was always wider than the measured one, by 1.4 eV on average.", "Coordinates of k are in the reciprocal axes of the conventional cell.", "The remaining notes are on the crystal's structure and ground state.", "r²SCAN binds monovalent Cu in oxides too weakly against divalent Cu and the metal, by about 0.1 eV for each Cu atom in our test against measurement. So it makes Cu₂O unstable against CuO and Cu, though the real one is stable.", "r²SCAN can choose the wrong magnetic order, or give one to a crystal that really has none."], "caution": "Some of these results are doubtful; see the notes after them.", "structure": {"cell": {"a": 7.591, "b": 7.736, "c": 23.2}, "sites": [["Ba", "8d", 0.2429, 0, 0], ["Sr", "8d", 0.2438, 0, 0.193], ["Y", "8d", 0.2498, 0, 0.8425], ["Cu", "8c", 0, 0.2418, 0.0984], ["Cu", "8c", 0, 0.2483, 0.7717], ["Cu", "8c", 0, 0.249, 0.4116], ["O", "4a", 0, 0, 0.1063], ["O", "4a", 0, 0, 0.2771], ["O", "4a", 0, 0, 0.4032], ["O", "4a", 0, 0, 0.7827], ["O", "4a", 0, 0, 0.9062], ["O", "8b", 0.25, 0.25, 0.2803], ["O", "8b", 0.25, 0.25, 0.404], ["O", "8c", 0, 0.2181, 0.6747], ["O", "8c", 0, 0.2326, 0.5209]], "relaxed_in": "r²SCAN", "starting_structure": "a calculated one from the Materials Project"}, "values": {"refractive_index_at_long_wavelengths": 2.45, "electronic_permittivity": 5.98, "refractive_index_at_589_nm": 2.85, "refractive_index_at_589_nm_by_polarisation": {"along a": 2.63, "along b": 3.48, "along c": 2.33}, "birefringence_at_long_wavelengths": 0.659, "birefringence_at_589_nm": 1.146, "abbe_number": null, "onset_of_direct_absorption_at_1_per_μm_eV": 2.3, "onset_above_band_gap_eV": 0.17, "onset_of_direct_absorption_at_10_per_μm_eV": 2.71, "direct_absorption_at_589_nm_per_μm": 0, "efficiency_of_an_ideal_solar_cell_0.5_μm_thick_by_direct_absorption_percent": 15.3}, "ground_state": {"method": "r²SCAN", "program": "dft", "energy_above_hull_meV_per_atom": 27, "magnetic_order": "antiferromagnetic"}, "notes_on_the_results": {"notes": ["Every transition is moved up by 1.74 eV, which makes the least direct gap 2.16 eV, as in HSE06. The band gap in HSE06 is 2.13 eV, and without phonons nothing is absorbed between the two. The calculated cell is nearly 2 copies of a smaller one, whose bands it folds together, so the least direct gap here may be an indirect gap of that smaller cell.", "The transition across r²SCAN's least direct gap, at the zone-boundary point k = (0.5, 0.5, 0.5) in this cell's folded zone, is forbidden or nearly so: its Kane energy 2|p|²/m is under 0.01 eV. The first transition at that point whose mean Kane energy is 1 eV or more lies 0.90 eV higher.", "Some polarisation reaches 1 per μm at 2.18 eV, and at 2.66 eV all of them do, a spread of 0.49 eV. By axis, it is first reached at 2.66 eV along a, 2.18 eV along b and 2.43 eV along c. In between, the strongest absorption falls back to 1.2 per μm, at 2.24 eV.", "Up to 9 eV, the mean ε₂, smoothed by 0.1 eV, has peaks of 14 at 3.1 eV, 2.9 at 5.8 eV and 2.8 at 7.0 eV.", "The mean index rises by 0.6431 from 656 to 486 nm, for an Abbe number of 2.9, which doesn't count, since the crystal absorbs at or near those wavelengths.", "Sunlight (AM1.5G) offers 11.8 mA/cm² above the band gap of 2.13 eV, of which a film 500 nm thick on a mirror, with no reflection at its front, absorbs 9.1. With only the radiative loss of a perfect absorber with that gap, a film's efficiency would be 15.3%. That is as uncertain as the absorption near the edge.", "The shift exceeds the gap that it corrects, so the strength of the absorption near the edge is uncertain. Where that absorption is strong, the index is uncertain too, even at long wavelengths. In a magnet one shift for all transitions is crude, and those within an ion's own shell, which colour many such crystals, are missing.", "The remaining notes are on the crystal's structure and ground state.", "Without a U, the gap in r²SCAN of a compound with moments on an open d shell can be several times too narrow."]}, "run_times": {"this_property": ["HSE06 single point with band energies (25 atoms, 25 k-points, bands at 5 k-points, spin-polarised): 1.8 min on 16 vCPUs (AMD EPYC).", "r²SCAN single point with independent-particle optics (25 atoms, 135 k-points, 231 bands, k·p interpolation between the k-points, spin-polarised): 2.8 min on 16 vCPUs (AMD EPYC).", "r²SCAN single point with independent-particle optics (25 atoms, 135 k-points, 1 k-point for the optics, 59 empty bands, spin-polarised): 3.4 min on 16 vCPUs (AMD EPYC).", "Together these used 2.1 vCPU-hours."]}}